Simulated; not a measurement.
{"formula": "Sc5Ag4Zn", "space_group": "P4/mmm", "property": "surface energy and work function", "of": {"face": "(1 1 0)", "termination": "Sc5Ag4Zn, with Sc5Ag4Zn at 2.40 Å beneath it as cut"}, "method": {"name": "r²SCAN on a slab", "program": "dft", "known_error": "In our r²SCAN tests, work functions were 0.2 eV too low on average and up to 0.7 (37 faces of 16 crystals), and five elements' mean surface energies within 21% of measurement; compounds' are untested."}, "notes": ["The surface stress is rough: in our test on one face of a metal, it went from 0.8 to 1.9 N/m with the mesh and the thickness.", "The cut breaks 19.6 Sc–Ag (2.95 to 2.96 Å), 12.3 Sc–Sc (3.40 Å), 9.8 Ag–Ag (3.40 Å) and 4.9 Sc–Zn (2.90 Å) bonds per nm², for the two new faces together.", "The slab is bare and stoichiometric. A learned potential (PET-OMat) chose its cut and starting positions, from which r²SCAN relaxed it. A reconstruction may have been missed, and no other thickness was tried."], "values": {"surface_energy_J_per_m2": 1.29, "work_function_eV": 3.71, "tensile_surface_stress_averaged_over_directions_N_per_m": 1.1, "outer_atoms_move_out_from_slab_middle_A": {"Sc": 0.0, "Ag": -0.18, "Zn": -0.06}}, "structure": {"cell": {"a": 3.401, "c": 16.968}, "sites": [["Sc", "1a", 0, 0, 0], ["Sc", "2g", 0, 0, 0.2022], ["Sc", "2g", 0, 0, 0.4048], ["Ag", "2h", 0.5, 0.5, 0.1011], ["Ag", "2h", 0.5, 0.5, 0.3044], ["Zn", "1d", 0.5, 0.5, 0.5]], "relaxed_in": "r²SCAN", "starting_structure": "a calculated one from the Open Quantum Materials Database", "slab": {"atoms": 50, "thickness_A": 12.0, "surface_cell": {"a": 4.81, "b": 16.97, "gamma": 90.0}}}, "ground_state": {"method": "r²SCAN", "program": "dft", "energy_above_hull_meV_per_atom": 0, "magnetic_order": "none"}, "run_times": {"this_property": ["The learned potential PET-OMat, first guess at the structure, which DFT may not use (10 atoms): 12 s on 4 vCPUs (AMD EPYC).", "The learned potential PET-OMat, screening and relaxations of candidate slabs, 4 runs (at most 112 atoms): from 20 s (1 face) to 3.3 min (15 faces) on 16 vCPUs (AMD EPYC), summing to 4.9 min.", "r²SCAN relaxation in a fixed cell, 5 runs (cell with vacuum, 4 steps): from 19 s (10 atoms, 121 k-points) to 2.5 min (40 atoms, 33 k-points) on 16 vCPUs (Intel Xeon), summing to 5.9 min.", "r²SCAN single point, 6 runs: from 21 s (10 atoms, 1,024 k-points) to 2.6 min (40 atoms, 64 k-points, cell with vacuum) on 16 vCPUs, summing to 7.4 min.", "r²SCAN single point, 2 runs (10 atoms, 256 k-points, cell with vacuum): 57 to 66 s each on 4 vCPUs (Intel Xeon).", "Together these used 5.0 vCPU-hours.", "These runs were for 5 cuts of its faces together."]}}